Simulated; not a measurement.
{"formula": "La2MnCrO6", "space_group": "P-1", "property": "refractive index and optical absorption", "method": {"name": "r²SCAN+U by independent particles, moved to HSE06's gap, without excitons, local fields, phonons or spin–orbit coupling", "program": "dft", "known_error": "We have no test on magnets, and in our tests on 54 other crystals with direct gaps over 1.2 eV, it missed the refractive index measured below the gap by 3% on average."}, "notes": ["The onsets share the error of HSE06's gap. In our tests on 44 magnetic insulators of 3d metals, HSE06 missed the measured gap, mostly an edge of absorption, by 0.7 eV on average, and was usually too wide.", "The remaining notes are on the crystal's structure and ground state.", "In our tests on oxides, the gap in r²SCAN with a U missed measured ones by 0.5 eV on average, and was about as often too wide as too narrow.", "r²SCAN+U can choose the wrong magnetic order, or give one to a crystal that really has none."], "caution": "Some of these results are doubtful; see the notes after them.", "values": {"refractive_index_at_long_wavelengths": 2.19, "electronic_permittivity": 4.81, "refractive_index_at_589_nm": 2.26, "refractive_index_at_589_nm_by_polarisation": {"at 42° from b": 2.2, "at 22° from c": 2.28, "at 39° from a": 2.29}, "birefringence_at_long_wavelengths": 0.08, "birefringence_at_589_nm": 0.095, "abbe_number": null, "onset_of_direct_absorption_at_1_per_μm_eV": 3.0, "onset_above_band_gap_eV": 0.43, "onset_of_direct_absorption_at_10_per_μm_eV": 4.58, "direct_absorption_at_589_nm_per_μm": 0, "efficiency_of_an_ideal_solar_cell_0.5_μm_thick_by_direct_absorption_percent": 4.4}, "structure": {"cell": {"a": 5.601, "b": 5.612, "c": 7.663, "alpha": 89.51, "beta": 89.57, "gamma": 86.42}, "sites": [["La", "2i", 0.0038, 0.5322, 0.2506], ["La", "2i", 0.4914, 0.0295, 0.2496], ["Mn", "1a", 0, 0, 0], ["Mn", "1h", 0.5, 0.5, 0.5], ["Cr", "1b", 0, 0, 0.5], ["Cr", "1e", 0.5, 0.5, 0], ["O", "2i", 0.0746, 0.013, 0.7537], ["O", "2i", 0.2085, 0.2673, 0.4604], ["O", "2i", 0.2306, 0.2941, 0.0388], ["O", "2i", 0.2792, 0.7878, 0.0393], ["O", "2i", 0.2836, 0.7759, 0.4593], ["O", "2i", 0.4269, 0.5158, 0.7461]], "relaxed_in": "r²SCAN+U (U = 1.7 eV on Mn and 1 eV on Cr)", "starting_structure": "a calculated one from the Materials Project"}, "ground_state": {"method": "r²SCAN+U", "program": "dft", "energy_above_hull_meV_per_atom": 20, "magnetic_order": "antiferromagnetic"}, "notes_on_the_results": {"notes": ["Every transition is moved up by 1.51 eV, which makes the least direct gap 2.73 eV, as in HSE06. The band gap in HSE06 is 2.57 eV, and without phonons nothing is absorbed between the two.", "The transition across r²SCAN+U's least direct gap is forbidden or nearly so: its Kane energy 2|p|²/m is under 0.01 eV. The first transition at that point whose mean Kane energy is 1 eV or more lies 1.71 eV higher.", "Some polarisation reaches 1 per μm at 2.88 eV, and at 4.36 eV all of them do, a spread of 1.49 eV. The first polarisation lies at 45° from b and the last at 43° from b, 84° apart. In between, the strongest absorption falls back to 1.1 per μm, at 4.02 eV.", "Up to 10 eV, the mean ε₂, smoothed, has peaks of 0.43 at 3.3 eV, 3.1 at 5.2 eV and 7.1 at 7.5 eV.", "The mean index rises by 0.0559 from 656 to 486 nm, for an Abbe number of 22.5, which doesn't count, since the crystal absorbs at or near those wavelengths.", "Sunlight (AM1.5G) offers 5.4 mA/cm² above the band gap of 2.57 eV, of which a film 500 nm thick on a mirror, with no reflection at its front, absorbs 2.1 by direct transitions. With only the radiative loss of a perfect absorber with that gap, a film's efficiency would be 4.4%. That is as uncertain as the absorption near the edge.", "The shift exceeds the gap that it corrects, so the strength of the absorption near the edge is uncertain. Where that absorption is strong, the index is uncertain too, even at long wavelengths. In a magnet one shift for all transitions is crude, and those within an ion's own shell, which colour many such crystals, are missing. r²SCAN+U misplaces the f levels of La, so the transitions from or to them are unreliable."]}, "run_times": {"this_property": ["HSE06 single point (40 atoms, 16 k-points, spin-polarised): 55 s on 32 vCPUs (AMD EPYC).", "r²SCAN+U single point with independent-particle optics, 2 runs (40 atoms, 90 k-points, spin-polarised): 2.4 min (1 k-point for the optics, 186 empty bands) and 2.3 h (245 empty bands) on 16 vCPUs (AMD EPYC).", "Together these used 37 vCPU-hours."]}}